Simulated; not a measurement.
{"material": "amorphous Hf₆₂Nb₃₈ oxide", "nominal_atomic_percent": {"Hf": 19.44, "Nb": 11.91, "O": 68.65}, "how_its_cells_were_made": "The learned potential PET-MAD-S 1.6 cooled 6 melts of about 100 atoms (starting temperature 3900 to 4400 K) at 85 to 96 K/ps, with its pressure corrected to DFT's, to 45% of their starting temperature, and then to 300 K in a few ps. VASP, in r²SCAN+rVV10 without spin, then relaxed each glass's atoms and volume at 0 K. Springs kept the hot anions from pairing. So fast a quench leaves more disorder than a real glass has, and the composition may really crystallise or unmix.", "cell": "Number 2 of 6. One cell's values scatter about the glass's.", "atoms_in_the_cell": {"Hf": 20, "Nb": 12, "O": 70}, "structure": {"method": "A learned potential's quench, last relaxed in r²SCAN+rVV10 by our DFT code.", "cubic_cell_side_angstrom": 11.211, "positions_angstrom": {"Hf": [[4.11, 1.94, 5.04], [3.05, 4.73, 6.57], [9.71, 3.79, 9.73], [4.79, 2.27, 1.48], [6.39, 1.97, 9.11], [1.69, 0.44, 2.35], [2.61, 9.79, 5.41], [3.08, 1.51, 8.01], [1.45, 8.16, 0.41], [7.8, 1.73, 5.66], [1.27, 2.69, 11.0], [10.09, 10.29, 4.7], [8.46, 6.81, 5.03], [6.95, 10.68, 0.55], [8.1, 2.69, 1.03], [9.69, 8.5, 1.91], [10.84, 5.76, 0.76], [0.77, 6.63, 4.06], [3.62, 6.13, 1.64], [5.14, 7.2, 4.7]], "Nb": [[4.38, 4.29, 9.77], [3.98, 9.55, 1.91], [11.19, 11.17, 7.56], [0.08, 3.59, 6.44], [1.97, 3.68, 3.18], [9.82, 7.18, 8.65], [9.85, 3.92, 3.69], [8.04, 10.31, 8.17], [6.38, 4.32, 3.67], [1.55, 8.0, 8.28], [10.5, 0.13, 10.91], [6.28, 10.15, 4.78]], "O": [[2.52, 1.79, 3.7], [2.36, 5.68, 3.29], [1.79, 6.12, 0.72], [11.02, 7.3, 10.58], [3.28, 3.8, 1.68], [6.82, 9.91, 6.93], [3.0, 10.45, 3.57], [5.83, 3.9, 8.68], [1.09, 2.49, 1.82], [10.84, 1.59, 6.83], [1.19, 5.22, 5.91], [9.08, 5.77, 9.53], [2.74, 8.71, 7.12], [9.42, 10.42, 6.75], [3.12, 0.5, 6.19], [5.63, 10.3, 3.08], [3.32, 5.26, 8.53], [8.05, 2.71, 10.16], [7.67, 1.37, 7.57], [1.5, 0.31, 8.57], [0.35, 4.4, 10.54], [0.12, 4.76, 2.61], [8.58, 8.71, 9.01], [0.4, 3.2, 4.46], [10.77, 9.61, 0.45], [9.37, 3.15, 5.41], [10.21, 5.81, 4.7], [9.04, 2.5, 2.83], [9.19, 6.75, 1.44], [11.12, 10.94, 3.17], [3.49, 7.95, 0.78], [1.48, 8.23, 4.77], [5.19, 9.86, 0.52], [3.23, 3.81, 4.7], [10.12, 4.07, 7.77], [2.88, 2.84, 9.79], [2.23, 8.6, 9.84], [4.11, 2.89, 6.83], [3.63, 0.71, 1.47], [0.03, 9.05, 8.15], [6.59, 1.22, 1.34], [4.78, 0.94, 8.68], [0.33, 6.51, 8.1], [6.65, 3.82, 1.8], [5.9, 0.79, 5.34], [3.93, 6.35, 5.93], [4.68, 9.21, 5.34], [1.03, 0.63, 0.28], [2.09, 9.82, 1.42], [4.63, 5.44, 11.18], [1.64, 3.08, 7.32], [8.24, 5.01, 3.53], [6.71, 3.31, 5.26], [7.17, 11.14, 9.78], [5.2, 2.65, 3.42], [9.45, 4.14, 0.61], [0.62, 10.48, 5.85], [10.82, 2.06, 10.06], [8.26, 11.21, 4.58], [5.27, 2.68, 10.77], [7.06, 8.36, 4.62], [5.07, 5.61, 3.21], [0.35, 7.52, 2.21], [8.04, 9.47, 1.55], [9.06, 0.74, 0.64], [9.9, 11.08, 9.12], [6.66, 5.91, 5.15], [4.25, 7.92, 3.0], [9.65, 8.45, 4.04], [9.02, 7.06, 6.9]]}}, "density": {"method": "The volume that VASP's r²SCAN+rVV10 gave after the learned potential's quench.", "known_error": "It was 4% from the measured density (root mean square) in 45 oxide glasses and dense films.", "g_per_cm3": 6.84}, "thermal_conductivity": {"method": "Calculated by the harmonic theory of Allen and Feldman, in r²SCAN+rVV10 without spin, by our plane-wave PAW DFT code. That relaxed the cell's atoms again at its volume, to 0.003 eV/Å, and found its force constants by perturbation theory, at 500 eV and Γ. They were interpolated to 4×4×4 wavevectors, with the long-ranged forces of the Born charges. A mode's diffusivity sums its couplings to the others by the heat flux, and we gave that sum's delta function a Gaussian's standard deviation of 1.1 meV, which is four spacings of the lower half of the modes. The modes have Bose–Einstein statistics, and the structure is frozen at every temperature. Anharmonicity, the long free paths of sound waves, any electrons' heat and a film's interfaces are left out.", "known_error": "It usually reads low, and it failed its check on films. For about 55 bulk oxide glasses at room temperature, it gave a median 0.8 of the measured value, and 0.65 to 1.1 for eight in ten. About a quarter of those were measured as diffusivities, which we multiplied by our own heat capacities. For 19 oxide and nitride films the median was 0.8 too, but that range was 0.5 to 1.6, and it predicted the changes between one laboratory's films no better than assuming none. In–Zn and In–Ga–Zn oxides read 0.45 to 0.75, and no oxide of Hf or Zr could be checked. Other temperatures are nearly unchecked, and the cold values can be much lower still, as Si₃N₄'s was at 100 K.", "at_300_k_w_per_m_k": 0.694, "along_x_y_and_z_at_300_k_w_per_m_k": [0.692, 0.717, 0.672], "by_temperature_w_per_m_k": {"100 K": 0.347, "150 K": 0.471, "200 K": 0.567, "250 K": 0.64, "300 K": 0.694, "400 K": 0.765, "500 K": 0.805, "600 K": 0.83}}, "dielectric_response": {"method": "Perturbation theory in r²SCAN+rVV10 by our DFT code, on a shifted 2×2×2 mesh, with the ions' part from the harmonic modes at Γ. One soft mode can dominate that part in a cell.", "known_error": "These weren't themselves checked against measurements. In 356 oxide cells both constants were a median 2% above those of a method in VASP, whose static constant erred by about 25% against measured oxides. That one was 1.6 to 1.8 times too high for five of nine films with much La or Zr, and only 0.4 to 0.6 of the four highest measured constants, those of Nb₂O₅, SrTa₂O₆, LaLuO₃ and a bismuth borate.", "electronic_dielectric_constant": 4.25, "static_dielectric_constant": 18.1, "mean_born_charges_e": {"Hf": 5.11, "Nb": 5.79, "O": -2.45}}, "run_times": ["r²SCAN+rVV10 relaxation, perturbation theory with a field and Allen–Feldman sums in our DFT code (102 atoms): 885 s on 16 vCPUs (AMD EPYC)."]}